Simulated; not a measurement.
{"material": "amorphous La₃₉Hf₂₅Si₂₄Zr₁₂ oxide", "family": "amorphous high-κ oxides", "design": {"base": "La", "second": "Zr", "second_percent": 12, "third": "Si", "third_percent": 24, "fourth": "Hf", "fourth_percent": 25, "nitrogen": 0}, "nominal_atomic_percent": {"Hf": 8.91, "La": 13.9, "O": 64.35, "Si": 8.56, "Zr": 4.28}, "method": "One cell of this glass, which learned potentials quenched from the melt and DFT then relaxed. One cell's values scatter about the glass's. Springs kept the hot anions from pairing. So fast a quench leaves more disorder than a real glass has, and the composition may really crystallise or unmix. VASP then calculated the cells in r²SCAN+rVV10 at one k-point, without spin. A cell counts as relaxed if no force is over 0.15 eV/Å. A learned potential proposes how the ions follow a strain or a field, and directions in which it slides are pinned. That can leave one cell's modulus a fifth too high. The moduli are Voigt's averages, an upper bound. Neighbours are counted within 1.32 times the cation's usual distance to its three nearest anions, and their means are over the cations. The mean bond length averages each kind of bond's median. The formation energy is from the elements' crystals and molecules, whose runs had their own cutoff and k-meshes, with no correction. The electrons' responses are plain r²SCAN's. The spectrum is of independent electrons on a finer mesh, with the empty bands raised by HSE06's shift. Tauc's line is fitted where α is 30,000 to 200,000 per cm, and no gap is given where it ends well below the cells' lowest transitions. The index is at 633 nm, from ε∞ in a finite field, with that spectrum's dispersion.", "check_against_measurements": {"summary": "Against measurements on dense films and bulk glasses of oxides and oxynitrides, this method's mean error, and its root-mean-square error in a change, were: density 1% low and 5% (45 cases); Young's modulus 18% low and 21% (29 cases); index 1% high and 3% (34 cases); dielectric constant κ 3% low and 37% (76 cases); Tauc gap 13% low and 23% (31 cases, and 1 with no value). Over amorphous materials of all sorts, they were 1% high and 2% for 50 bond lengths, and 1% high and 13% for 53 coordination numbers. No formation energy or thermal conductivity was compared.", "properties": {"density": {"bar": "met", "least_change_taken_as_resolved": "12%"}, "Young's modulus": {"bar": "missed, with an error in a change of 21% (23% among films), against a bar of 11% and 64% for predicting no change", "least_change_taken_as_resolved": "26%"}, "refractive index": {"bar": "missed, with an error in a change of 4.1% among films, against a bar of 3.5% and 19% for predicting no change", "least_change_taken_as_resolved": "7%"}, "dielectric constant κ": {"bar": "missed, with an error in a change of 37% (45% among films), against a bar of 15% and 90% for predicting no change", "least_change_taken_as_resolved": "57%"}, "Tauc gap": {"bar": "missed, with an error in a change of 23%, against a bar of 9% and 39% for predicting no change", "least_change_taken_as_resolved": "26%"}, "mean bond length": {"bar": "missed, with an error in a change of 2.7% among films, against a bar of 2% and 22% for predicting no change", "least_change_taken_as_resolved": "4%"}, "mean coordination number": {"bar": "missed, with an error in a change of 13% (15% among films), against a bar of 10% and 69% for predicting no change", "least_change_taken_as_resolved": "17%"}}}, "known_limit": "In the comparison with measurements, five of nine films with much La or Zr had a calculated κ of 1.6 to 1.8 times the measured one, though two of LaLuO₃ had a third too little. So a rise in κ that comes from adding either may not be real.", "atoms_in_the_cell": {"Hf": 9, "La": 14, "O": 65, "Si": 9, "Zr": 4}, "density_g_per_cm3": 6.026, "youngs_modulus_gpa": 81.44, "mean_coordination": 5.861, "mean_bond_length_angstrom": 2.198, "formation_energy_ev_per_atom": -3.572, "static_dielectric_constant": 18.319, "refractive_index": 1.94, "tauc_gap_ev": 5.609, "bulk_modulus_gpa": 89.822, "shear_modulus_gpa": 30.188, "electronic_dielectric_constant": 3.67, "hse06_gap_between_levels_at_gamma_ev": 5.352, "failures": [], "structure_from_the_learned_potential": {"cubic_cell_side_angstrom": 11.287, "positions_angstrom": {"Hf": [[9.247, 7.085, 2.097], [9.505, 10.359, 3.245], [10.077, 2.589, 1.753], [5.537, 2.218, 9.861], [11.126, 4.191, 8.173], [1.84, 9.201, 4.796], [2.386, 11.239, 10.398], [9.937, 2.059, 5.407], [9.314, 7.199, 7.628]], "La": [[8.149, 4.732, 10.521], [4.191, 0.174, 4.428], [9.659, 9.041, 10.562], [11.191, 5.286, 4.657], [5.489, 9.815, 0.053], [7.568, 4.189, 6.98], [2.749, 3.006, 0.591], [6.871, 7.136, 4.746], [6.591, 3.94, 3.043], [4.21, 6.055, 10.134], [7.92, 11.133, 6.945], [3.031, 6.534, 2.622], [3.224, 4.215, 6.801], [4.052, 8.802, 7.23]], "O": [[5.459, 6.359, 2.923], [1.989, 2.046, 2.922], [4.023, 3.55, 2.621], [10.591, 1.042, 7.247], [8.14, 5.816, 3.159], [0.225, 3.63, 0.868], [9.556, 1.159, 0.081], [9.747, 6.553, 0.134], [9.907, 3.145, 3.662], [1.563, 3.013, 7.803], [9.052, 9.053, 6.458], [9.269, 0.267, 4.861], [0.671, 2.034, 5.3], [5.255, 10.991, 6.596], [9.394, 5.406, 8.506], [10.045, 3.005, 9.382], [10.962, 5.988, 2.376], [1.075, 0.802, 9.158], [4.409, 1.987, 7.952], [0.718, 5.404, 9.614], [1.276, 7.602, 0.812], [3.54, 10.792, 8.643], [3.529, 2.437, 5.08], [7.314, 7.701, 1.307], [3.959, 1.087, 10.873], [8.498, 3.555, 1.263], [6.784, 1.616, 0.096], [3.861, 9.056, 4.785], [5.51, 10.895, 2.169], [4.24, 3.73, 10.217], [8.015, 8.044, 8.97], [7.751, 10.424, 0.017], [2.46, 5.299, 0.696], [8.188, 0.63, 2.112], [2.204, 4.535, 4.226], [8.36, 6.242, 6.153], [6.99, 3.297, 9.128], [6.422, 5.952, 8.88], [5.364, 8.304, 9.392], [9.795, 9.099, 1.665], [9.199, 8.173, 3.987], [11.05, 9.655, 4.641], [3.076, 9.579, 0.111], [2.376, 7.764, 9.694], [10.795, 7.291, 6.023], [1.063, 5.384, 6.869], [1.573, 7.414, 4.022], [7.47, 10.126, 3.702], [10.933, 0.63, 2.594], [10.875, 7.848, 8.729], [1.547, 0.758, 0.828], [9.155, 10.878, 9.007], [8.121, 2.031, 6.446], [6.205, 5.328, 0.636], [1.826, 8.486, 6.723], [3.411, 6.299, 7.837], [6.165, 4.76, 5.158], [6.313, 1.393, 3.86], [6.031, 0.319, 8.989], [10.119, 3.909, 6.39], [0.762, 9.75, 10.52], [2.368, 11.03, 5.971], [4.722, 7.522, 0.795], [6.237, 7.904, 6.996], [2.02, 10.684, 3.201]], "Si": [[4.754, 0.406, 7.974], [6.519, 7.529, 8.555], [10.071, 8.541, 5.316], [1.279, 0.601, 2.435], [8.028, 0.66, 0.419], [6.803, 0.14, 2.983], [6.02, 6.736, 1.425], [1.822, 8.598, 10.977], [2.926, 3.15, 3.765]], "Zr": [[1.318, 1.169, 6.905], [0.399, 5.688, 0.397], [1.32, 7.04, 8.017], [10.381, 1.068, 9.335]]}}, "structure_relaxed_by_dft": {"cubic_cell_side_angstrom": 11.28, "positions_angstrom": {"Hf": [[9.246, 7.083, 2.099], [9.522, 10.348, 3.254], [10.072, 2.575, 1.75], [5.537, 2.218, 9.86], [11.127, 4.176, 8.162], [1.849, 9.202, 4.792], [2.381, 11.246, 10.382], [9.938, 2.056, 5.409], [9.304, 7.189, 7.639]], "La": [[8.144, 4.727, 10.522], [4.196, 0.176, 4.419], [9.641, 9.038, 10.564], [11.174, 5.276, 4.645], [5.469, 9.828, 0.055], [7.561, 4.183, 6.977], [2.751, 3.009, 0.594], [6.873, 7.16, 4.742], [6.576, 3.947, 3.061], [4.193, 6.057, 10.138], [7.919, 11.12, 6.937], [3.022, 6.552, 2.617], [3.254, 4.198, 6.803], [4.03, 8.814, 7.242]], "O": [[5.453, 6.371, 2.931], [1.999, 2.042, 2.918], [4.039, 3.54, 2.602], [10.574, 1.04, 7.251], [8.135, 5.81, 3.159], [0.216, 3.625, 0.85], [9.544, 1.142, 0.088], [9.727, 6.543, 0.13], [9.903, 3.133, 3.66], [1.571, 3.005, 7.796], [9.04, 9.035, 6.457], [9.278, 0.26, 4.863], [0.682, 2.025, 5.303], [5.263, 10.998, 6.579], [9.397, 5.393, 8.506], [10.058, 2.995, 9.388], [10.957, 5.976, 2.37], [1.082, 0.826, 9.149], [4.435, 2.014, 7.938], [0.728, 5.396, 9.599], [1.254, 7.603, 0.778], [3.532, 10.813, 8.62], [3.555, 2.447, 5.064], [7.314, 7.707, 1.329], [3.961, 1.09, 10.866], [8.487, 3.529, 1.263], [6.763, 1.597, 0.11], [3.866, 9.032, 4.77], [5.517, 10.866, 2.188], [4.24, 3.735, 10.208], [8.0, 8.03, 8.976], [7.733, 10.402, 0.021], [2.459, 5.307, 0.697], [8.189, 0.607, 2.117], [2.2, 4.54, 4.189], [8.359, 6.243, 6.151], [6.999, 3.289, 9.131], [6.402, 5.942, 8.867], [5.344, 8.303, 9.395], [9.796, 9.087, 1.67], [9.219, 8.142, 3.994], [11.053, 9.646, 4.658], [3.052, 9.589, 0.102], [2.369, 7.803, 9.649], [10.797, 7.276, 6.05], [1.059, 5.364, 6.86], [1.557, 7.414, 4.015], [7.482, 10.101, 3.723], [10.931, 0.622, 2.587], [10.866, 7.84, 8.732], [1.546, 0.775, 0.815], [9.128, 10.87, 9.002], [8.111, 2.031, 6.422], [6.198, 5.342, 0.627], [1.824, 8.478, 6.707], [3.408, 6.297, 7.824], [6.137, 4.77, 5.172], [6.321, 1.389, 3.859], [6.027, 0.318, 8.99], [10.103, 3.901, 6.391], [0.733, 9.772, 10.498], [2.372, 11.01, 5.965], [4.709, 7.534, 0.796], [6.224, 7.922, 6.99], [2.025, 10.673, 3.187]], "Si": [[4.762, 0.421, 7.959], [6.499, 7.527, 8.552], [10.078, 8.524, 5.328], [1.285, 0.604, 2.423], [8.017, 0.646, 0.427], [6.814, 0.121, 3.0], [6.011, 6.748, 1.427], [1.799, 8.613, 10.944], [2.934, 3.154, 3.752]], "Zr": [[1.315, 1.15, 6.918], [0.394, 5.678, 0.39], [1.308, 7.028, 7.999], [10.373, 1.055, 9.339]]}}, "run_times": ["melt and quench on the learned potential PET-MAD-S 1.6 (with VASP's single points, to correct its pressure), 6 runs (101 atoms): 7,155 to 10,515 s each on 4 vCPUs (AMD EPYC).", "r²SCAN+rVV10 relaxation in VASP, 6 runs (101 atoms): 324 to 1,004 s each on 16 vCPUs (AMD EPYC, Intel Xeon).", "r²SCAN response to a field in VASP, 4 runs (101 atoms): 1,954 to 3,930 s each on 16 vCPUs (AMD EPYC, Intel Xeon).", "r²SCAN+rVV10 force constants in VASP, 4 runs (101 atoms): 825 to 1,465 s each on 16 vCPUs (AMD EPYC, Intel Xeon).", "r²SCAN+rVV10 elastic constants in VASP, 6 runs (101 atoms): 1,250 to 3,007 s each on 16 vCPUs (AMD EPYC, Intel Xeon).", "HSE06 levels in VASP, 4 runs (101 atoms): 216 to 500 s each on 16 vCPUs (AMD EPYC).", "r²SCAN optical spectrum in VASP, 4 runs (101 atoms): 936 to 1,452 s each on 16 vCPUs (AMD EPYC)."]}